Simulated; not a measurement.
{"formula": "K2NiRh3F12", "space_group": "R-3m", "property": "orbital make-up of the electronic states", "method": {"name": "r²SCAN+U (U = 2.4 eV on Ni), with Löwdin's projections of the states", "program": "our DFT code", "known_error": "In our tests on eleven compounds of Cr to Ni, VASP's U, which acts on other orbitals than our DFT code's, gave the d states 1 to 9 points more of the valence edge, in one made the lowest empty state another band's, and moved the d states' centre up by up to 0.4 eV and the anion's p down by up to 0.6 in the five where those were compared, while another choice of orbitals often changes a share by 10 to 60% of itself."}, "notes": ["Our DFT code projects the states on free atoms' orbitals, made orthogonal by Löwdin's method, and our own script averages over energy, so counts and shares are approximate.", "A shell's centre is the mean energy of the middle 80% of its filled states, over all its element's atoms, and its marks are the means around their 10% and 90% points. Its count includes its share of the bonds, so a formally empty shell has one too.", "What a shell has below the lowest energy that is counted, as in the 2s bands of N, O and F, is left out, so its count can be short.", "Energies are from the Fermi level, and states are counted down to −12 eV, or −17 for K 3p. A shell may have gaps between its marks, so its centre is a mean and needn't be a level. Weight in a distant band can pull a mark far out, and the centre too.", "The U lowers the filled states of the shell that it acts on and raises the empty ones, so these figures depend on its size.", "Densities of states are of both spins, and are converged to about 5%, except beside narrow peaks and in dips. Those at the Fermi level are averaged over about 0.1 eV, so beside a steep edge they take in its tail.", "The empty d shell of K isn't projected on, though those of Ca, Sr and Ba are. So the other atoms' figures take in part of that weight, and can read up to about a fifth higher than they would beside one of those three.", "The rest of the states lies in shells that aren't named, such as most elements' outer s, or in no orbital, as between the atoms. Most metals' empty p shells aren't projected on, so their neighbours' counts and shares take in part of that weight.", "The remaining notes are on the crystal's structure and ground state.", "r²SCAN+U can choose the wrong magnetic order, or give one to a crystal that really has none."], "caution": "The crystal's structure or ground state is in some doubt; see the notes after the results.", "structure": {"cell": {"a": 7.422, "c": 17.764}, "sites": [["K", "6c", 0, 0, 0.3363], ["Ni", "3a", 0, 0, 0], ["Rh", "9d", 0.5, 0, 0.5], ["F", "18h", 0.1323, 0.8677, 0.9423], ["F", "18h", 0.1309, 0.8691, 0.1986]], "relaxed_in": "r²SCAN+U (U = 2.4 eV on Ni)", "starting_structure": "a calculated one from the Alexandria database"}, "values": {"filled_shells": {"K 3p": {"electrons_per_atom": 6.0, "centre_eV": -14.28, "lower_mark_eV": -14.3, "upper_mark_eV": -14.2}, "Ni 3d": {"electrons_per_atom": 8.1, "centre_eV": -4.35, "lower_mark_eV": -7.6, "upper_mark_eV": -3.2}, "Rh 4d": {"electrons_per_atom": 7.2, "centre_eV": -2.94, "lower_mark_eV": -7.7, "upper_mark_eV": -1.3}, "F 2p": {"electrons_per_atom": 5.6, "centre_eV": -6.18, "lower_mark_eV": -7.9, "upper_mark_eV": -4.2}}, "states_at_the_fermi_level_per_eV_per_atom": 0.25, "mean_states_per_eV_per_atom_in_ranges_from_the_fermi_level": {"−1.5 to 0 eV": 0.12, "−0.3 to 0 eV": 0.18, "0 to 0.3 eV": 0.1, "0 to 1.5 eV": 0.31}, "shares_at_the_fermi_level_percent": {"Rh 4d": 72, "F 2p": 21, "the rest": 6}, "states_at_the_fermi_level_per_eV_per_atom_of_its_element": {"Ni 3d": 0.011, "Rh 4d": 1.1, "F 2p": 0.08}}, "ground_state": {"method": "r²SCAN+U", "program": "our DFT code", "energy_above_hull_meV_per_atom": 60, "magnetic_order": "ferromagnetic"}, "notes_on_the_results": {"notes": ["Within 1.5 eV of the Fermi level the density of states, per eV and atom and averaged over about 0.1 eV, is highest (0.94) at the lower end of that range. Unaveraged, it is under 0.002, as in a gap or a very light band, from about −1.07 to −0.12 eV.", "The remaining notes are on the crystal's structure and ground state.", "The electrons with a U may settle in several states, and this is the lowest that a search found in this cell.", "The ground state's Fermi level lies about 0.1 eV above a gap of about 1.0 eV, with 1 electron between them for every 18 atoms.", "The crystal comes out as a metal with its U, which suits insulators: a U favours moments, and an order of charges or orbitals that would open a gap can be missed."]}, "run_times": {"this_property": ["Our DFT code, r²SCAN+U single point with density of states (18 atoms, 6×6×6 k-mesh, 11×11×11 k-mesh for the density of states, spin-polarised): 1.7 min on 16 vCPUs (Intel Xeon)."]}}